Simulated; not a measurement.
{"material": "amorphous Hf₅₂Y₄₈ oxynitride with 43% N", "family": "amorphous high-κ oxides", "design": {"base": "Hf", "second": "Y", "second_percent": 48, "third": null, "third_percent": 0, "fourth": null, "fourth_percent": 0, "nitrogen": 43}, "nominal_atomic_percent": {"Hf": 21.24, "N": 25.44, "O": 33.72, "Y": 19.6}, "method": "One cell of this glass, which learned potentials quenched from the melt and DFT then relaxed. One cell's values scatter about the glass's. Springs kept the hot anions from pairing. So fast a quench leaves more disorder than a real glass has, and the composition may really crystallise or unmix. VASP then calculated the cells in r²SCAN+rVV10 at one k-point, without spin. A cell counts as relaxed if no force is over 0.15 eV/Å. A learned potential proposes how the ions follow a strain or a field, and directions in which it slides are pinned. That can leave one cell's modulus a fifth too high. The moduli are Voigt's averages, an upper bound. Neighbours are counted within 1.32 times the cation's usual distance to its three nearest anions, and their means are over the cations. The mean bond length averages each kind of bond's median. The formation energy is from the elements' crystals and molecules, whose runs had their own cutoff and k-meshes, with no correction. The electrons' responses are plain r²SCAN's. The spectrum is of independent electrons on a finer mesh, with the empty bands raised by HSE06's shift. Tauc's line is fitted where α is 30,000 to 200,000 per cm, and no gap is given where it ends well below the cells' lowest transitions. The index is at 633 nm, from ε∞ in a finite field, with that spectrum's dispersion.", "check_against_measurements": {"summary": "Against measurements on dense films and bulk glasses of oxides and oxynitrides, this method's mean error, and its root-mean-square error in a change, were: density 1% low and 5% (45 cases); Young's modulus 18% low and 21% (29 cases); index 1% high and 3% (34 cases); dielectric constant κ 3% low and 37% (76 cases); Tauc gap 13% low and 23% (31 cases, and 1 with no value). Over amorphous materials of all sorts, they were 1% high and 2% for 50 bond lengths, and 1% high and 13% for 53 coordination numbers. No formation energy or thermal conductivity was compared.", "properties": {"density": {"bar": "met", "least_change_taken_as_resolved": "12%"}, "Young's modulus": {"bar": "missed, with an error in a change of 21% (23% among films), against a bar of 11% and 64% for predicting no change", "least_change_taken_as_resolved": "26%"}, "refractive index": {"bar": "missed, with an error in a change of 4.1% among films, against a bar of 3.5% and 19% for predicting no change", "least_change_taken_as_resolved": "7%"}, "dielectric constant κ": {"bar": "missed, with an error in a change of 37% (45% among films), against a bar of 15% and 90% for predicting no change", "least_change_taken_as_resolved": "57%"}, "Tauc gap": {"bar": "missed, with an error in a change of 23%, against a bar of 9% and 39% for predicting no change", "least_change_taken_as_resolved": "26%"}, "mean bond length": {"bar": "missed, with an error in a change of 2.7% among films, against a bar of 2% and 22% for predicting no change", "least_change_taken_as_resolved": "4%"}, "mean coordination number": {"bar": "missed, with an error in a change of 13% (15% among films), against a bar of 10% and 69% for predicting no change", "least_change_taken_as_resolved": "17%"}}}, "atoms_in_the_cell": {"Hf": 21, "N": 25, "O": 33, "Y": 19}, "density_g_per_cm3": 7.715, "youngs_modulus_gpa": 134.605, "mean_coordination": 5.775, "mean_bond_length_angstrom": 2.217, "formation_energy_ev_per_atom": -2.862, "static_dielectric_constant": 25.6, "refractive_index": 2.368, "tauc_gap_ev": 3.403, "bulk_modulus_gpa": 123.786, "shear_modulus_gpa": 51.035, "electronic_dielectric_constant": 5.274, "hse06_gap_between_levels_at_gamma_ev": 3.62, "failures": [], "structure_from_the_learned_potential": {"cubic_cell_side_angstrom": 11.075, "positions_angstrom": {"Hf": [[1.162, 6.999, 9.174], [1.424, 0.206, 1.291], [6.98, 3.113, 0.331], [9.998, 2.047, 1.166], [5.088, 2.22, 4.794], [3.168, 9.752, 9.602], [6.319, 10.747, 9.455], [10.409, 6.262, 6.601], [0.715, 5.143, 0.697], [3.612, 0.961, 7.382], [5.591, 5.778, 5.196], [0.571, 8.134, 3.594], [10.42, 2.774, 6.19], [5.525, 9.895, 5.724], [1.995, 2.344, 3.725], [10.823, 4.213, 8.923], [0.274, 5.059, 3.786], [7.871, 0.349, 6.518], [7.957, 8.04, 4.72], [2.897, 10.249, 4.304], [8.4, 6.492, 2.143]], "N": [[9.213, 4.744, 7.852], [0.215, 7.991, 7.655], [1.069, 5.283, 7.778], [7.964, 10.224, 4.818], [7.087, 8.521, 2.24], [6.716, 9.763, 7.607], [4.978, 10.252, 3.773], [6.023, 3.812, 5.652], [8.502, 2.201, 5.829], [5.165, 9.069, 9.941], [10.904, 2.269, 8.135], [8.786, 7.42, 6.386], [0.208, 1.726, 2.656], [3.584, 9.813, 6.316], [7.285, 5.991, 3.849], [10.848, 0.533, 11.015], [3.133, 1.876, 5.538], [3.248, 2.848, 8.368], [2.06, 0.016, 8.414], [5.903, 7.861, 5.471], [0.923, 9.596, 4.946], [2.625, 0.574, 2.924], [0.778, 6.591, 5.009], [10.74, 5.943, 10.202], [2.544, 5.553, 10.971]], "O": [[9.81, 4.573, 5.046], [6.328, 1.828, 3.299], [9.609, 7.867, 3.316], [7.37, 1.321, 8.407], [1.673, 4.181, 2.55], [4.189, 5.915, 3.873], [8.27, 2.942, 1.911], [9.984, 5.146, 2.238], [8.26, 10.11, 10.097], [7.293, 5.313, 0.806], [8.729, 7.493, 0.3], [1.465, 8.604, 10.388], [8.732, 2.904, 10.38], [0.108, 1.076, 5.509], [2.76, 8.477, 3.264], [3.048, 10.155, 0.552], [3.91, 2.955, 3.151], [3.078, 7.89, 8.475], [4.917, 3.49, 0.65], [7.123, 7.153, 9.098], [4.593, 7.002, 1.278], [0.211, 3.335, 10.99], [9.477, 10.665, 7.547], [1.019, 6.714, 2.11], [5.697, 0.893, 6.27], [6.406, 4.156, 9.505], [9.016, 0.199, 2.007], [2.576, 1.727, 0.437], [1.072, 3.641, 5.117], [4.125, 5.966, 6.792], [4.516, 0.422, 9.142], [0.339, 9.677, 2.109], [6.346, 1.12, 0.305]], "Y": [[5.366, 7.82, 7.998], [8.693, 8.654, 8.218], [2.691, 4.125, 6.651], [1.554, 1.829, 9.633], [0.513, 10.433, 6.988], [7.019, 10.796, 2.814], [8.383, 5.653, 9.977], [9.58, 9.555, 0.743], [5.075, 8.001, 3.188], [7.933, 3.641, 4.021], [4.381, 1.364, 1.502], [2.382, 7.693, 6.35], [6.375, 7.797, 0.185], [3.777, 4.883, 1.985], [10.328, 11.072, 3.849], [4.153, 4.266, 9.801], [2.581, 7.882, 1.029], [7.31, 3.398, 7.577], [9.385, 1.013, 9.324]]}}, "structure_relaxed_by_dft": {"cubic_cell_side_angstrom": 11.078, "positions_angstrom": {"Hf": [[1.156, 7.001, 9.183], [1.432, 0.187, 1.279], [6.987, 3.121, 0.344], [9.983, 2.034, 1.176], [5.081, 2.222, 4.774], [3.167, 9.752, 9.606], [6.331, 10.776, 9.482], [10.394, 6.254, 6.599], [0.694, 5.127, 0.708], [3.63, 0.972, 7.394], [5.594, 5.794, 5.206], [0.581, 8.13, 3.597], [10.444, 2.78, 6.189], [5.534, 9.91, 5.724], [1.977, 2.348, 3.737], [10.795, 4.207, 8.946], [0.279, 5.069, 3.786], [7.884, 0.343, 6.522], [7.974, 8.044, 4.716], [2.901, 10.255, 4.306], [8.401, 6.5, 2.131]], "N": [[9.192, 4.753, 7.859], [0.208, 8.0, 7.66], [1.041, 5.273, 7.786], [7.978, 10.234, 4.8], [7.103, 8.518, 2.229], [6.728, 9.782, 7.601], [4.978, 10.264, 3.76], [6.04, 3.814, 5.61], [8.519, 2.206, 5.839], [5.162, 9.081, 9.933], [10.906, 2.265, 8.136], [8.801, 7.452, 6.381], [0.191, 1.751, 2.662], [3.599, 9.805, 6.331], [7.292, 5.997, 3.844], [10.857, 0.521, 11.017], [3.139, 1.895, 5.554], [3.265, 2.861, 8.378], [2.072, 0.021, 8.419], [5.915, 7.877, 5.459], [0.933, 9.594, 4.955], [2.592, 0.57, 2.928], [0.781, 6.593, 5.023], [10.733, 5.938, 10.218], [2.539, 5.563, 10.992]], "O": [[9.818, 4.59, 5.057], [6.296, 1.816, 3.259], [9.62, 7.845, 3.321], [7.372, 1.312, 8.413], [1.666, 4.171, 2.55], [4.201, 5.92, 3.872], [8.257, 2.933, 1.923], [9.985, 5.145, 2.228], [8.264, 10.108, 10.104], [7.289, 5.294, 0.806], [8.732, 7.485, 0.278], [1.451, 8.607, 10.402], [8.74, 2.908, 10.39], [0.135, 1.091, 5.492], [2.762, 8.486, 3.265], [3.042, 10.142, 0.556], [3.891, 2.948, 3.155], [3.062, 7.891, 8.492], [4.925, 3.486, 0.66], [7.097, 7.141, 9.091], [4.601, 7.012, 1.269], [0.218, 3.324, 10.978], [9.481, 10.668, 7.551], [1.038, 6.689, 2.145], [5.711, 0.905, 6.258], [6.419, 4.131, 9.509], [9.026, 0.209, 1.999], [2.575, 1.708, 0.436], [1.065, 3.656, 5.123], [4.148, 5.968, 6.813], [4.522, 0.42, 9.145], [0.325, 9.671, 2.114], [6.357, 1.099, 0.292]], "Y": [[5.357, 7.836, 7.981], [8.698, 8.653, 8.223], [2.691, 4.142, 6.659], [1.567, 1.851, 9.635], [0.511, 10.447, 6.995], [7.028, 10.802, 2.788], [8.361, 5.641, 9.966], [9.583, 9.544, 0.743], [5.081, 8.009, 3.176], [7.941, 3.662, 4.026], [4.386, 1.354, 1.52], [2.352, 7.719, 6.364], [6.38, 7.808, 0.17], [3.767, 4.877, 1.993], [10.334, 11.068, 3.856], [4.185, 4.282, 9.806], [2.576, 7.863, 1.03], [7.296, 3.381, 7.559], [9.396, 1.006, 9.334]]}}, "run_times": ["melt and quench on the learned potential PET-MAD-S 1.6 (with VASP's single points, to correct its pressure), 6 runs (98 to 100 atoms): 4,093 to 9,569 s each on 4 vCPUs (AMD EPYC, Intel Xeon).", "r²SCAN+rVV10 relaxation in VASP, 6 runs (98 to 100 atoms): 300 to 795 s each on 16 vCPUs (AMD EPYC, Intel Xeon).", "r²SCAN response to a field in VASP, 4 runs (98 atoms): 2,022 to 2,472 s each on 16 vCPUs (AMD EPYC).", "r²SCAN+rVV10 force constants in VASP, 4 runs (98 atoms): 550 to 705 s each on 16 vCPUs (AMD EPYC).", "r²SCAN+rVV10 elastic constants in VASP, 6 runs (98 to 100 atoms): 993 to 1,551 s each on 16 vCPUs (AMD EPYC).", "HSE06 levels in VASP, 4 runs (98 atoms): 280 to 391 s each on 16 vCPUs (AMD EPYC, Intel Xeon).", "r²SCAN optical spectrum in VASP, 4 runs (98 atoms): 837 to 1,169 s each on 16 vCPUs (AMD EPYC)."]}